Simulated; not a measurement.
{"formula": "BaPdSe2", "space_group": "Cmcm", "property": "lattice thermal conductivity", "of": {"temperature_K": 600}, "method": {"name": "the phonons' Boltzmann equation with three-phonon, four-phonon and isotope scattering, and wave-like tunnelling between branches, on forces from r²SCAN+rVV10", "program": "The DFT code, phono3py 4.13 and FourPhonon 1.3, with our own scripts for the force constants", "known_error": "In our tests near 300 K, some in PBEsol, crystals that were too anharmonic for this method or had imaginary modes came out at 0.3 to 4 times the measured value."}, "notes": ["The crystal is taken as perfectly ordered, and any mixing of its elements on one kind of site, as in a solid solution, would usually lower the conductivity, and greatly if their masses differ widely.", "Wavevectors q are in the reciprocal axes of the conventional cell. After ≡ comes the shortest equivalent one."], "caution": "Some of these results are doubtful; see the notes after them.", "values": {"conductivity_W_per_m_K": null}, "structure": {"cell": {"a": 7.083, "b": 11.057, "c": 5.739}, "sites": [["Ba", "4c", 0, 0.3513, 0.25], ["Pd", "4a", 0, 0, 0], ["Se", "8g", 0.2401, 0.1004, 0.25]], "relaxed_in": "r²SCAN+rVV10", "starting_structure": "a calculated one from the Alexandria database"}, "ground_state": {"method": "r²SCAN+rVV10", "program": "dft", "energy_above_hull_meV_per_atom": 32, "magnetic_order": "none"}, "notes_on_the_results": {"notes": ["The conductivity isn't settled, since in displacements as large as thermal motion's at 600 K the cubic forces are 31.7% of the harmonic ones, and we trust force constants of the lattice at rest only up to 30%. Its phonons' widths are on average 6.3% of their frequencies. The fitted force constants give no imaginary phonon.", "The solution itself came to 0.72 W/(m K), as a mean over directions. That and the figures below may be far off, and count as no values. In our tests, crystals that were too anharmonic mostly came out at 0.4 to 0.9 times their measured conductivities, but CuI at 4 times. The force constants were fitted to the forces in 140 randomly displaced supercells, without the long-range forces of Born charges, for which the crystal's gap in r²SCAN+rVV10 is too narrow.", "By direction, the solution came to 0.66 W/(m K) along a, 0.70 along b and 0.80 along c.", "The heat capacity is 1.46 MJ/(m³ K). In displacements as large as classical thermal motion's, the cubic forces are 32% of the harmonic ones. The strongest bonds set that figure, which says little of a loosely held atom. Over all the modes, most of which carry little heat, the phonons' widths are on average 6.3% of their frequencies. Four-phonon collisions make 26% of the scattering of those that carry the heat.", "Half of the heat is carried by phonons below 43 cm⁻¹, and nine tenths below 141, in a spectrum that reaches 263. Half is carried by free paths of over 3.3 nm, in modes that hold 3.5% of the heat capacity. Half is carried by phonons that are faster than 1.5 km/s, and half by those that live longer than 2.3 ps. These medians follow whichever modes still carry the heat, so more scattering can raise them.", "By frequency, in steps of 20 cm⁻¹ from zero, the shares of the heat are 20, 26, 22, 7, 9, 4, 2, 2, 2 and 2%, with 5% above 200. By branch, counted from the lowest at each wavevector, the first 6 carry 17, 21, 23, 4, 3 and 2%, and the other 18 together 30%.", "These are the 8 modes with the largest shares of the heat on this mesh of 1,386 wavevectors, each with its number of equivalent wavevectors, its frequency, speed and lifetime, and their joint share: branch 3 at q = (0, 1/7, 0), ×2, 16 cm⁻¹, 3.5 km/s, 48 ps, 4.0%; branch 3 at q = (1/9, 0, 0), ×2, 18 cm⁻¹, 3.4 km/s, 23 ps, 2.4%; branch 1 at q = (0, 1/7, 0), ×2, 6 cm⁻¹, 1.4 km/s, 140 ps, 1.7%; branch 1 at q = (0, 0, 1/11), ×2, 8 cm⁻¹, 1.5 km/s, 83 ps, 1.7%; branch 2 at q = (1/9, 1/7, 0), ×4, 13 cm⁻¹, 1.8 km/s, 32 ps, 1.4%; branch 3 at q = (0, 1/7, 1/11), ×4, 21 cm⁻¹, 3.0 km/s, 11 ps, 1.4%; branch 2 at q = (1/9, 0, 1/11), ×4, 15 cm⁻¹, 1.9 km/s, 22 ps, 1.1%; branch 3 at q = (0, 2/7, 1/11), ×4, 32 cm⁻¹, 3.0 km/s, 11 ps, 1.1%. The modes nearest Γ also stand for the longer waves that the mesh misses, so their shares, and those of the lowest frequencies, depend on the mesh. The four-phonon rates are sampled at random, so the lifetime and share of a mode that is scattered mostly that way can be far off.", "It would be 35% higher without four-phonon scattering, the same with one isotope of each element, and 1% lower by relaxation times, which treat every collision as resisting the flow. Tunnelling between modes gives 16% of it, or 0.12 W/(m K), which is left out of the shares of the heat above. Our own correction for the longest sound waves, which phono3py's mesh samples poorly, gives 7% of the conductivity. In grains of 100 nm, whose walls scatter every phonon, it is 0.64 W/(m K), or 89% as much. That includes 0.12 W/(m K) of tunnelling, which was calculated again with the walls' scattering added to the modes' widths. Of the heat in those grains, tunnelling aside, half is carried below 47 cm⁻¹ and nine tenths below 156, and the lowest three branches carry 56%. With tunnelling, the conductivity within such a grain is 0.59 W/(m K) along a, 0.58 along b and 0.75 along c. Tunnelling isn't calculated again for the mean values without four-phonon scattering and with one isotope of each element, but is held at 0.12 W/(m K).", "By the fitted force constants, the lowest optical mode at Γ is 43 cm⁻¹, with 43% of its kinetic energy on Ba, 42% on Se and 15% on Pd; and the lowest mode of the waves that double the cell, at the zone-boundary point q = (1, 0, 0) ≡ (0, 1, 0), is 27 cm⁻¹, moving the atoms mostly along c, with 35% of its kinetic energy on Ba, 35% on Se and 30% on Pd. Under 40 cm⁻¹ the fit can be off by tens of cm⁻¹, and can hide a weak instability. A mode can be low because its atoms are heavy, so these shares needn't show which atom is held most loosely.", "At 600 K its phonons are strongly damped. Heat then also shifts their frequencies, which is left out, and can change the value by a third or more.", "A separate calculation of its harmonic spectrum, by frozen waves, found no imaginary mode at its own wavevectors.", "The remaining notes are on the crystal's structure and ground state.", "In r²SCAN+rVV10, a gap as narrow as this crystal's is often half the real one, or less."]}, "run_times": {"this_property": ["Drawing of randomly displaced supercells: 1 s on 4 vCPUs (AMD EPYC).", "r²SCAN+rVV10 single point, 144 runs: from 10 s (32 atoms, 18 k-points) to 64 s (40 atoms, 72 k-points) on 16 vCPUs, summing to 57 min.", "phono3py and FourPhonon, phonon Boltzmann transport with three-phonon scattering and randomly sampled four-phonon processes, after a fit of force constants to given forces (8 atoms, 1,386 three-phonon q-points): 4.9 min on 16 vCPUs (AMD EPYC).", "Together these used 17 vCPU-hours."]}}